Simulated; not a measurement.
{"formula": "MgS", "space_group": "F-43m", "property": "Seebeck coefficient against doping and temperature", "of": {"carriers": "holes"}, "method": {"name": "Boltzmann equation at a constant relaxation time, on r²SCAN's bands with spin–orbit coupling", "program": "The DFT code and BoltzTraP2 26.3.1"}, "notes": ["BoltzTraP2 interpolated the bands from 120 k-points that symmetry leaves distinct, and misses further points near the edges by about 1 meV.", "Each mass is that of one parabolic band with as many holes and the same conductivity or Seebeck coefficient.", "While one sign of carrier conducts, the coefficient depends on how the relaxation time changes with energy, and not on its length. The second set of values has scattering in proportion to the density of states, which in doped crystals missed measurements by more, nearly always falling short, and sometimes had the wrong sign.", "Doping only moves the Fermi level in the static crystal's bands, which is crude at 10²¹ per cm³. Phonon drag and polarons are left out, and whether the crystal can be so doped or so heated isn't calculated.", "The remaining notes are on the crystal's structure and ground state.", "The gap in r²SCAN is typically 20 to 30% too narrow, by our tests."], "caution": "Some of these results are doubtful; see the notes after them.", "structure": {"cell": {"a": 5.663}, "sites": [["Mg", "4a", 0, 0, 0], ["S", "4c", 0.25, 0.25, 0.25]], "relaxed_in": "r²SCAN", "starting_structure": "a calculated one from the Open Quantum Materials Database"}, "values": {"net_doping_per_cm3": [1e+18, 1e+19, 1e+20, 1e+21], "seebeck_coefficient_microvolt_per_K": {"300 K": [700, 502, 308, 141], "600 K": [804, 606, 409, 220], "900 K": [859, 661, 463, 269]}, "seebeck_coefficient_with_scattering_by_density_of_states_microvolt_per_K": {"300 K": [618, 421, 234, 97], "600 K": [737, 539, 344, 166], "900 K": [798, 600, 403, 214]}, "conductivity_over_relaxation_time_1e18_per_ohm_m_s": {"300 K": [0.015, 0.15, 1.5, 15], "600 K": [0.015, 0.15, 1.5, 15], "900 K": [0.015, 0.15, 1.5, 15]}, "fermi_level_below_the_valence_band_top_eV": {"300 K": [-0.14, -0.08, -0.01, 0.07], "600 K": [-0.34, -0.22, -0.1, 0.04], "900 K": [-0.56, -0.38, -0.2, -0.01]}, "conductivity_mass_in_electron_masses": {"300 K": [1.9, 1.9, 1.9, 1.9], "600 K": [1.9, 1.9, 1.9, 1.8], "900 K": [1.9, 1.9, 1.9, 1.9]}, "seebeck_mass_in_electron_masses": {"300 K": [4.9, 5.0, 5.1, 5.6], "600 K": [5.5, 5.5, 5.6, 5.7], "900 K": [5.7, 5.7, 5.7, 5.7]}, "highest_power_factor_over_relaxation_time_1e10_W_per_m_K2_s": {"300 K": 30, "600 K": 74, "900 K": 110}, "doping_at_that_power_factor_per_cm3": {"300 K": 1e+21, "600 K": 1e+21, "900 K": 1e+21}, "seebeck_coefficient_at_that_power_factor_microvolt_per_K": {"300 K": 141, "600 K": 220, "900 K": 269}, "gap_of_these_bands_eV": 4.11}, "ground_state": {"method": "r²SCAN", "program": "dft", "energy_above_hull_meV_per_atom": 31, "magnetic_order": "none"}, "notes_on_the_results": {"notes": ["The bands have a gap of 4.11 eV, against a gap of 4.14 eV without spin–orbit coupling.", "Within 0.3 eV of their top, the valence bands have maxima at Γ (one valley, shared by 2 bands) and at Γ (one valley, 0.08 eV lower).", "The highest power factor is sought among the dopings of 10¹⁷ to 10²¹ per cm³ that give the coefficient the carriers' own sign, and leave the Fermi level within 0.5 eV of the gap. At 300, 600 and 900 K it is still rising at one of those limits.", "The remaining notes are on the crystal's structure and ground state.", "The crystal lies 31 meV per atom above another structure of this formula, a measured one (COD 9008672) in space group Fm-3m."], "on_the_method": {"known_error": "In our only tests with gaps over 1 eV in r²SCAN, on three oxides and TiCoSb, whose gaps reach 2.2 eV, it fell short of all 14 measured coefficients, typically by a third."}}, "run_times": {"this_property": ["r²SCAN+SOC single point with band energies, 3 runs (2 atoms, 6×6×6 k-mesh): from 5 s (bands at 19 k-points) to 6 s (bands at 94 k-points) on 4 vCPUs (AMD EPYC), summing to 17 s.", "BoltzTraP2, band interpolation and Boltzmann transport (2 atoms, 8 bands, 120 irreducible k-points): 9 s on 4 vCPUs (AMD EPYC).", "BoltzTraP2, band interpolation and search for valleys (2 atoms, 8 bands, 120 irreducible k-points): 7 s on 4 vCPUs (AMD EPYC).", "Together these used 2.2 vCPU-minutes."]}}